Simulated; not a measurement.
{"formula": "Co2B2O5", "space_group": "P-1", "property": "magnetic ordering temperature, exchange couplings and magnons", "method": {"name": "r²SCAN+U (U = 2.3 eV on Co) fit to collinear orders' energies, with a classical Monte Carlo", "program": "The DFT code and UppASD 6.0.2", "known_error": "On oxides and fluorides with a U it was mostly too low, and came within a quarter of the measured ordering temperature for 7 of 9 in our first test but only 1 of 11 in a second, where it gave 0.1 to 2 times the measured one, and it was far too high for a ferromagnetic iodide."}, "notes": ["The couplings are from the energies of collinear orders, with the relaxed crystal held. 27 runs were made, in cells of up to 36 atoms. The k-meshes have 24 to 48 points.", "The magnons are from linear spin-wave theory without anisotropy.", "The Curie–Weiss temperature is much rougher than an ordering temperature, and can have the wrong sign where couplings compete.", "A coupling's neighbours are the number of such pairs that an atom of its first site has, on average.", "The model lacks the coupling between spins two steps apart along a row of neighbours that repeats every 3.17 Å. Where other fits of ours had such a coupling, it made 23 of 149 otherwise stable orders unstable, so a spiral isn't ruled out for the crystal.", "With the same couplings, quantum spins S would have mean-field and Curie–Weiss temperatures (S + 1)/S times as large as these classical ones.", "With a U the couplings and magnons may still be too strong. Classical spins order too low, which can hide that in the temperature.", "An element's sites are numbered as they come in the structure.", "The remaining notes are on the crystal's structure and ground state.", "In our tests on oxides, the gap in r²SCAN with a U missed measured ones by 0.5 eV on average, and was about as often too wide as too narrow.", "r²SCAN+U can choose the wrong magnetic order, or give one to a crystal that really has none."], "caution": "Some of these results are doubtful; see the notes after them.", "structure": {"cell": {"a": 3.174, "b": 6.168, "c": 9.254, "alpha": 104.41, "beta": 90.57, "gamma": 92.02}, "sites": [["Co", "2i", 0.2286, 0.2174, 0.3594], ["Co", "2i", 0.2631, 0.6279, 0.8996], ["B", "2i", 0.1653, 0.1176, 0.8296], ["B", "2i", 0.1995, 0.6823, 0.354], ["O", "2i", 0.0617, 0.8618, 0.2992], ["O", "2i", 0.2419, 0.4782, 0.2558], ["O", "2i", 0.2383, 0.3011, 0.945], ["O", "2i", 0.2709, 0.7209, 0.5018], ["O", "2i", 0.2832, 0.9057, 0.8174]], "relaxed_in": "r²SCAN+U (U = 2.3 eV on Co)", "starting_structure": "a measured one from the Crystallography Open Database"}, "values": {"neel_temperature_K": 28, "mean_field_temperature_K": 45, "curie_weiss_temperature_K": 16, "model_keeps_the_order": true, "magnon_bandwidth_meV": 12, "fastest_magnon_speed_km_per_s": 1.5, "slowest_magnon_speed_km_per_s": 0.7, "mean_spins_with_what_they_induce_μB": {"Co1": 3.0, "Co2": 3.0}, "chief_couplings": [{"pair": "Co2–Co2", "distance_Å": 3.17, "neighbours": 3, "spins": "parallel", "J_meV": 1.73}, {"pair": "Co1–Co1", "distance_Å": 3.17, "neighbours": 2, "spins": "parallel", "J_meV": 2.6}, {"pair": "Co1–Co1", "distance_Å": 4.11, "neighbours": 1, "spins": "opposed", "J_meV": -0.79}, {"pair": "Co1–Co2", "distance_Å": 3.2, "neighbours": 1, "spins": "parallel", "J_meV": 0.95}, {"pair": "Co1–Co2", "distance_Å": 3.22, "neighbours": 1, "spins": "parallel", "J_meV": 1.81}, {"pair": "Co1–Co2", "distance_Å": 5.01, "neighbours": 1, "spins": "opposed", "J_meV": -2.89}, {"pair": "Co1–Co2", "distance_Å": 5.34, "neighbours": 1, "spins": "opposed", "J_meV": -0.41}]}, "measured": ["The measured magnetic order is antiferromagnetic, down to 4.2 K, by magnetisation and heat capacity, on a single crystal (Kazak et al., JETP Letters, 2021).", "The measured Néel temperature is 45 K, by magnetisation and heat capacity, on a single crystal (Kazak et al., JETP Letters, 2021).", "A real order can be non-collinear, or repeat over a longer distance than any of the few arrangements that are calculated."], "ground_state": {"method": "r²SCAN+U", "program": "dft", "energy_above_hull_meV_per_atom": 24, "magnetic_order": "antiferromagnetic"}, "notes_on_the_results": {"notes": ["They are fitted to E = −Σ J e·e over pairs of unit vectors, so a positive J favours parallel spins. There are 16 couplings, out to 5.5 Å, which take in those of longer bonds. Of the couplings, 8 are too small to tell from none, and taken as none. The fit misses the energies by 0.31 meV per spin, where those energies span 10 meV per spin. So large a misfit could hide weak couplings that matter, so the results are rough.", "All of one atom's couplings add up to: Co1 +12.1, Co2 +11.3 meV. In such a sum each counts as positive where it favours this order. In the model, parallel spins lie 3.7 meV per spin above this order, with the structure held.", "In the model this order is stable against every small turn, so no spiral, canting or other order lies lower.", "Its layers or chains are hardly coupled, or their couplings cancel, and a lone layer or chain of such spins never quite orders. So the Monte Carlo's figure is only an estimate: the temperature at which the order spreads across the finite sample that was simulated, or across one of its layers. Whether and where the real crystal orders would depend on its anisotropy and on quantum fluctuations, which are left out."]}, "run_times": {"this_property": ["r²SCAN+U single point, 27 runs (spin-polarised): from 17 s to 89 s (both of those: 36 atoms, 24 k-points) on 16 vCPUs, summing to 19 min.", "UppASD, classical Heisenberg Monte Carlo temperature scan with the model's ground state and spin waves (8 spins and 28 couplings per cell, supercells of some thousands of spins): 21 s on 16 vCPUs (AMD EPYC).", "Together these used 5.3 vCPU-hours."]}}